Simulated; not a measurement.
{"formula": "PtSi2", "space_group": "Pnnm", "property": "electron–phonon coupling and superconductivity", "method": {"name": "Harmonic phonons and their coupling to the electrons by linear response in PBEsol, with spin–orbit coupling, and then the isotropic Eliashberg equations, with an assumed μ* of 0.13, the conventional value (arXiv:cond-mat/9604124), which we take at the phonons' root mean square energy", "program": "dft", "known_error": "In our tests on 11 heavy superconductors it gave 0.4 to 3.4 times the measured transition temperatures, and typically 0.8 times."}, "notes": ["The mesh of phonons stands for a supercell 11 Å wide. The electrons' smearing of 0.4 eV, with which the phonons were calculated, can hide a weak charge-density wave. For the sums over the Fermi surface, the phonons and their coupling were interpolated onto a much denser mesh.", "A transition temperature of zero means that none was found down to 0.1 K.", "Our own script gets the gap at 0 K, which is Δ and not 2Δ, from the isotropic transition by Mitrović's fit, the coherence length from that gap, and the penetration depth from λ and the plasma energy, as means over directions for a crystal without defects.", "It's in PBEsol since we don't run r²SCAN's linear response with spin–orbit coupling."], "caution": "Some of these results are doubtful; see the notes after them.", "values": {"electron_phonon_coupling_lambda": 0.38, "lambda_by_the_element_that_moves": {"Pt": 0.19, "Si": 0.19}, "three_lowest_branches_share_of_lambda_percent": 32, "most_strongly_coupled_share_of_the_zone_that_gives_half_of_lambda_percent": 32, "superconducting_temperature_K": 0.22, "superconducting_temperature_at_other_mu_star_K": {"0.10": 0.57, "0.16": 0}, "superconducting_temperature_anisotropic_K": 0.31, "superconducting_temperature_by_mcmillans_formula_K": 0.27, "superconducting_temperature_by_allen_and_dynes_formula_K": 0.28, "superconducting_gap_meV": 0.033, "london_penetration_depth_nm": 60, "coherence_length_nm": 2300, "sommerfeld_coefficient_with_phonon_enhancement_mJ_per_K2_per_mol_of_formula_units": 3.4, "states_of_both_spins_at_fermi_level_per_eV_per_atom": 0.35, "plasma_energy_eV": 3.9, "root_mean_square_fermi_speed_1e6_m_per_s": 0.51, "coupling_weighted_logarithmic_mean_phonon_energy_meV": 18, "coupling_weighted_root_mean_square_phonon_energy_meV": 26, "lambda_times_mean_square_phonon_energy_meV2": 270, "phonon_energy_below_which_half_of_lambda_lies_meV": 18, "highest_phonon_energy_meV": 56}, "structure": {"cell": {"a": 5.621, "b": 6.05, "c": 2.821}, "sites": [["Pt", "2a", 0, 0, 0], ["Si", "4g", 0.1629, 0.3773, 0]], "relaxed_in": "r²SCAN", "starting_structure": "a calculated one from the Alexandria database"}, "ground_state": {"method": "r²SCAN", "program": "dft", "energy_above_hull_meV_per_atom": 42, "magnetic_order": "none"}, "notes_on_the_results": {"notes": ["The values aren't for the structure given, but for the one to which it relaxes again in PBEsol without spin–orbit coupling, where its volume is 1.5% smaller.", "The anisotropic transition temperature is from equations that let the gap vary over the Fermi surface, and follow the density of states away from the Fermi level. At a quarter of that temperature, the middle 90% of the states at the Fermi level have gaps of 0.029 to 0.061 meV, a spread of 73% of their mean. With a transition under 1 K, that spread is unsure, and isn't among the values.", "With an eighth of the points on the mesh for the Fermi surface, λ comes out 2% lower, and the transition within 0.1 K. The full mesh's density of states is within 3% of the converged one. The phonons' own mesh wasn't refined. At q = (0, 0, 0.5), q = (0, 0.5, 0), q = (0.5, 0, 0) and q = (0.5, 0.5, 0.5) in the reciprocal axes of the cell that is given, where a distortion would double the primitive cell, the phonons are merely interpolated, so an instability there could be missed.", "The remaining notes are on the crystal's structure and ground state.", "Another structure of this formula, one built by analogy with a form of NiSi₂, in space group Fm-3m, lies 11 meV per atom below the crystal."]}, "run_times": {"this_property": ["PBEsol single point, 2 runs (6 atoms): 3 s (108 k-points) and 12 s (864 k-points) on 4 vCPUs (Intel Xeon).", "PBEsol relaxation (6 atoms, 400 k-points, 6 steps): 10 s on 4 vCPUs (Intel Xeon 6975P-C).", "PBEsol+SOC DFPT electron–phonon coupling with its ground state, Boltzmann resistivity and Eliashberg equations (6 atoms, 324 k-points, 12-point q-mesh, 6,144-point fine k- and q-mesh): 3.0 h on 60 vCPUs (Intel Xeon).", "Together these used 182 vCPU-hours."]}}